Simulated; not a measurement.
{"material": "TiAl(101) on N-ended Ti₃AlN(111) (antiperovskite structure)", "family": "metal films on conducting carbides and nitrides", "design": {"metal": "TiAl(101)", "substrate": "Ti3AlN(111):N"}, "interface": "TiAl(101) on N-ended Ti₃AlN(111) (antiperovskite structure)", "metal_structure": "L1₀", "model": "A clean film on a clean face, at 0 K. It is strained to a common cell with at least six of its atoms to a layer, and never to a smaller one or a multiple of that, even where the two lattices match, so it usually meets the face at many different sites. The work of adhesion is the work to part them, or twice the metal's surface energy if that is less. The contact angle follows from it by the Young–Dupré equation.", "method": "r²SCAN+rVV10 with PAW at 450 eV, in the DFT code. The learned potential PET-MAD searched for the face's reconstruction and the film's placing, and DFT relaxed the lowest that it found, with the ceramic's lower half held and the film's outer layers rigid. There is no dipole correction. Each material's crystal and surface energy, and an insulator's band edges, were calculated once beforehand, and aren't among this design's timed runs.", "check_against_measurements": {"summary": "The work of adhesion was compared with published wetting, mostly read at second hand (Samsonov 1980, Xiao 1996, Nicholas 1998, Frage 2002, and others). Nearly all is of liquid drops, whose works were divided by 0.78, the median ratio of the liquids' measured tensions to the calculated surface energies. Only six pairs on these crystals were scored, too few for a verdict. Changes between Ag, Cu, Co and Ni on TiN were 0.89 J/m² off, against 1.68 for predicting none. The one change of substrate was 2.7 J/m² off, against a single doubtful angle for Co on ZrN, so the least change is supported only for a change of metal. On TiN and TiC, Ag, Cu, Co and Sn came out 0.5 to 1.2 J/m² too high. Pairs that reacted in the laboratory or were disputed were left out, though some are allowed here, such as Co on TiC. The angle was not scored, and the height is unchecked. Those six are all on the rock salt structure. Two that were found later, Cu on Mo₂C and Ag on Ti₂SnC, were missed by 0.1 and 0.2 J/m². The second was calculated to wet fully, so its value is just twice silver's surface energy. The other structures are unchecked, as are films of Sb, Bi and compounds.", "properties": {"work of adhesion": {"bar": "missed, with an error in a change of 1.30 J/m² where at most 0.45 was allowed, on 4 independent changes where 8 were needed", "least_change_taken_as_resolved": "1.5 J/m²"}}}, "warnings": ["This face's ending names its highest atoms, or an ionic crystal's highest cation, which needn't make up its whole outer plane.", "The film is perfectly ordered, and none of its elements is let gather at a face. Its contact angle is only formal."], "work_of_adhesion_J_per_m2": 3.77, "work_to_part_J_per_m2": 3.77, "work_to_part_before_sides_relax_J_per_m2": 4.65, "work_to_part_by_PET_MAD_J_per_m2": 3.31, "given_back_as_sides_relax_J_per_m2": {"film": 0.18, "ceramic": 0.7}, "contact_angle_degrees": 33, "metal_surface_energy_J_per_m2": 2.05, "ceramic_surface_energy_mean_of_both_faces_J_per_m2": 2.46, "first_layer_above_highest_ceramic_atom_angstrom": 1.18, "first_layer_to_nearest_ceramic_atom": {"Al–Ti": {"least_angstrom": 2.73, "mean_angstrom": 2.8, "film_atoms": 11, "film_atoms_near_the_least": 11, "near_means_within_angstrom": 0.35}, "Al–Al": {"least_angstrom": 2.9, "mean_angstrom": 3.43, "film_atoms": 11, "film_atoms_near_the_least": 6, "near_means_within_angstrom": 0.35}, "Al–N": {"least_angstrom": 1.98, "mean_angstrom": 2.68, "film_atoms": 11, "film_atoms_near_the_least": 5, "near_means_within_angstrom": 0.35}, "Ti–Ti": {"least_angstrom": 2.79, "mean_angstrom": 2.91, "film_atoms": 11, "film_atoms_near_the_least": 11, "near_means_within_angstrom": 0.35}, "Ti–Al": {"least_angstrom": 2.71, "mean_angstrom": 3.04, "film_atoms": 11, "film_atoms_near_the_least": 8, "near_means_within_angstrom": 0.35}, "Ti–N": {"least_angstrom": 1.92, "mean_angstrom": 2.2, "film_atoms": 11, "film_atoms_near_the_least": 10, "near_means_within_angstrom": 0.35}}, "in_the_top_angstrom_of_a_cell_of_the_bare_face": "1 N, 3 Ti and 1 Al", "area_angstrom2": 145.9, "film_principal_strains": [0.0277, -0.0675], "angle_as_laid_between_film_shortest_in_plane_bond_and_face_shortest_repeat_degrees": 0.0, "k_mesh": [5, 1, 1], "crystals": ["Ti₃AlN is indexed in Pm-3m, with a = 4.105 Å, as DFT relaxed it. It started from the Materials Project's entry mp-10675, which PET-MAD relaxed first.", "TiAl is indexed in P4/mmm, with a = 2.806 Å, c = 4.057 Å, as DFT relaxed it. It started from the Materials Project's entry mp-1953, which PET-MAD relaxed first."], "structure_relaxed_by_PET_MAD": {"cell_angstrom": [[5.805, 0.0, 0.0], [2.902, 25.136, 0.0], [0.0, 0.0, 27.761]], "elements": ["Ti", "Ti", "Ti", "Ti", "Ti", "Ti", "Ti", "Ti", "Ti", "Ti", "Ti", "Ti", "Ti", "Ti", "Ti", "Al", "Al", "Al", "Al", "Al", "N", "N", "N", "N", "N", "Ti", "Ti", "Ti", "Ti", "Ti", "Ti", "Ti", "Ti", "Ti", "Ti", "Ti", "Ti", "Ti", "Ti", "Ti", "Al", "Al", "Al", "Al", "Al", "N", "N", "N", "N", "N", "Ti", "Ti", "Ti", "Ti", "Ti", "Ti", "Ti", "Ti", "Ti", "Ti", "Ti", "Ti", "Ti", "Ti", "Ti", "Al", "Al", "Al", "Al", "Al", "N", "N", "N", "N", "N", "Ti", "Ti", "Ti", "Ti", "Ti", "Ti", "Ti", "Ti", "Ti", "Ti", "Ti", "Ti", "Ti", "Ti", "Ti", "Al", "Al", "Al", "Al", "Al", "N", "N", "N", "N", "N", "Ti", "Ti", "Ti", "Ti", "Ti", "Ti", "Ti", "Ti", "Ti", "Ti", "Ti", "Al", "Al", "Al", "Al", "Al", "Al", "Al", "Al", "Al", "Al", "Al", "Ti", "Ti", "Ti", "Ti", "Ti", "Ti", "Ti", "Ti", "Ti", "Ti", "Ti", "Al", "Al", "Al", "Al", "Al", "Al", "Al", "Al", "Al", "Al", "Al", "Ti", "Ti", "Ti", "Ti", "Ti", "Ti", "Ti", "Ti", "Ti", "Ti", "Ti", "Al", "Al", "Al", "Al", "Al", "Al", "Al", "Al", "Al", "Al", "Al", "Ti", "Ti", "Ti", "Ti", "Ti", "Ti", "Ti", "Ti", "Ti", "Ti", "Ti", "Al", "Al", "Al", "Al", "Al", "Al", "Al", "Al", "Al", "Al", "Al"], "positions_angstrom": [[2.899, 16.752, 5.724], [5.802, 21.779, 5.724], [5.802, 1.67, 5.724], [2.899, 6.698, 5.724], [5.802, 11.725, 5.724], [4.351, 19.267, 5.719], [7.253, 24.294, 5.719], [1.448, 4.186, 5.719], [4.351, 9.213, 5.719], [7.253, 14.24, 5.719], [7.252, 19.267, 5.721], [4.349, 24.294, 5.721], [4.349, 4.186, 5.721], [1.447, 9.213, 5.721], [4.349, 14.24, 5.721], [5.802, 16.753, 5.5], [2.9, 21.78, 5.5], [2.9, 1.672, 5.5], [5.802, 6.699, 5.5], [2.9, 11.726, 5.5], [2.901, 18.432, 6.836], [5.803, 23.459, 6.836], [5.803, 3.35, 6.836], [2.901, 8.377, 6.836], [5.803, 13.405, 6.836], [5.804, 15.086, 8.025], [2.902, 20.113, 8.025], [2.902, 0.004, 8.025], [5.804, 5.032, 8.025], [2.902, 10.059, 8.025], [7.251, 17.591, 8.024], [4.348, 22.618, 8.024], [4.348, 2.51, 8.024], [1.446, 7.537, 8.024], [4.348, 12.564, 8.024], [4.358, 17.591, 8.024], [7.26, 22.618, 8.024], [1.455, 2.509, 8.024], [4.358, 7.536, 8.024], [1.455, 12.564, 8.024], [2.901, 15.08, 7.974], [5.804, 20.108, 7.974], [8.706, 25.135, 7.974], [2.901, 5.026, 7.974], [5.804, 10.053, 7.974], [5.805, 16.757, 9.207], [2.902, 21.785, 9.207], [2.902, 1.676, 9.207], [5.805, 6.703, 9.207], [2.902, 11.73, 9.207], [5.828, 18.366, 10.409], [2.953, 23.434, 10.495], [2.863, 3.369, 10.402], [5.727, 8.422, 10.384], [2.892, 13.397, 10.387], [4.364, 15.878, 10.383], [7.311, 20.833, 10.334], [1.476, 0.806, 10.407], [4.199, 5.972, 10.291], [1.426, 10.906, 10.393], [7.262, 15.887, 10.377], [4.4, 20.884, 10.361], [4.4, 0.83, 10.455], [1.284, 5.855, 10.505], [4.33, 10.922, 10.372], [2.939, 18.376, 10.409], [5.872, 23.45, 10.414], [5.799, 3.35, 10.366], [2.821, 8.422, 10.4], [5.791, 13.404, 10.392], [2.901, 15.036, 11.578], [5.882, 19.99, 11.573], [8.836, 25.152, 11.737], [2.823, 5.127, 11.594], [5.729, 10.124, 11.583], [2.902, 16.642, 12.806], [5.995, 21.689, 12.61], [5.983, 1.827, 12.856], [2.805, 6.818, 12.86], [5.687, 11.766, 12.831], [4.421, 19.15, 12.788], [7.457, 24.358, 13.032], [1.63, 4.232, 13.0], [4.169, 9.344, 12.716], [7.184, 14.199, 12.731], [7.323, 19.18, 12.854], [4.561, 24.273, 12.927], [4.479, 4.416, 12.529], [1.277, 9.337, 12.852], [4.284, 14.241, 12.868], [5.822, 16.677, 12.768], [3.022, 21.652, 12.734], [3.018, 1.71, 12.708], [5.671, 6.901, 12.733], [2.813, 11.786, 12.772], [2.95, 18.219, 14.014], [5.992, 23.055, 13.979], [5.592, 3.712, 13.929], [2.719, 8.546, 14.016], [5.733, 13.393, 14.038], [10.307, 17.388, 15.194], [11.739, 15.03, 15.252], [8.924, 19.685, 15.355], [11.979, 24.152, 15.577], [13.293, 21.971, 15.164], [10.73, 26.302, 15.216], [9.539, 28.471, 15.526], [12.956, 33.102, 15.225], [14.232, 30.706, 15.143], [11.584, 35.419, 15.205], [10.193, 37.821, 15.214], [8.764, 15.001, 15.215], [13.066, 37.782, 15.235], [13.204, 17.355, 15.197], [10.438, 21.903, 15.066], [11.798, 19.656, 15.226], [9.113, 24.097, 15.377], [13.641, 26.237, 15.299], [11.275, 30.739, 15.334], [12.435, 28.491, 15.001], [9.995, 33.052, 15.227], [14.43, 35.407, 15.216], [13.186, 15.648, 17.594], [11.624, 38.484, 17.581], [11.84, 17.938, 17.568], [9.162, 22.463, 17.562], [10.497, 20.21, 17.622], [13.618, 24.75, 17.721], [12.308, 27.038, 17.548], [9.743, 31.565, 17.583], [11.038, 29.292, 17.682], [14.276, 33.879, 17.599], [12.96, 36.178, 17.571], [10.27, 15.652, 17.58], [14.515, 38.483, 17.594], [8.922, 17.938, 17.604], [12.047, 22.474, 17.665], [13.376, 20.228, 17.629], [10.691, 24.772, 17.74], [9.405, 26.994, 17.708], [12.661, 31.581, 17.587], [13.918, 29.305, 17.643], [11.362, 33.867, 17.588], [10.05, 36.177, 17.571], [8.78, 16.289, 19.953], [13.002, 39.14, 19.953], [13.266, 18.574, 19.953], [10.627, 23.144, 19.953], [11.946, 20.859, 19.953], [9.308, 25.43, 19.953], [13.793, 27.715, 19.953], [11.155, 32.285, 19.953], [12.474, 30.0, 19.953], [9.835, 34.57, 19.953], [14.321, 36.855, 19.953], [11.682, 16.289, 19.953], [15.904, 39.14, 19.953], [10.363, 18.574, 19.953], [13.529, 23.144, 19.953], [9.044, 20.859, 19.953], [12.21, 25.429, 19.953], [10.891, 27.714, 19.953], [14.057, 32.285, 19.953], [9.571, 30.0, 19.953], [12.738, 34.57, 19.953], [11.418, 36.855, 19.953], [10.232, 17.029, 22.261], [11.551, 14.744, 22.261], [8.912, 19.314, 22.261], [12.078, 23.884, 22.261], [13.398, 21.599, 22.261], [10.759, 26.169, 22.261], [9.44, 28.454, 22.261], [12.606, 33.024, 22.261], [13.926, 30.739, 22.261], [11.287, 35.309, 22.261], [15.772, 37.594, 22.261], [8.648, 14.744, 22.261], [12.87, 37.594, 22.261], [13.134, 17.029, 22.261], [10.495, 21.599, 22.261], [11.815, 19.314, 22.261], [9.176, 23.884, 22.261], [13.662, 26.169, 22.261], [11.023, 30.739, 22.261], [12.342, 28.454, 22.261], [9.704, 33.024, 22.261], [14.189, 35.309, 22.261]]}, "structure_relaxed_by_DFT": {"cell_angstrom": [[5.805, 0.0, 0.0], [2.902, 25.136, 0.0], [0.0, 0.0, 27.761]], "elements": ["Ti", "Ti", "Ti", "Ti", "Ti", "Ti", "Ti", "Ti", "Ti", "Ti", "Ti", "Ti", "Ti", "Ti", "Ti", "Al", "Al", "Al", "Al", "Al", "N", "N", "N", "N", "N", "Ti", "Ti", "Ti", "Ti", "Ti", "Ti", "Ti", "Ti", "Ti", "Ti", "Ti", "Ti", "Ti", "Ti", "Ti", "Al", "Al", "Al", "Al", "Al", "N", "N", "N", "N", "N", "Ti", "Ti", "Ti", "Ti", "Ti", "Ti", "Ti", "Ti", "Ti", "Ti", "Ti", "Ti", "Ti", "Ti", "Ti", "Al", "Al", "Al", "Al", "Al", "N", "N", "N", "N", "N", "Ti", "Ti", "Ti", "Ti", "Ti", "Ti", "Ti", "Ti", "Ti", "Ti", "Ti", "Ti", "Ti", "Ti", "Ti", "Al", "Al", "Al", "Al", "Al", "N", "N", "N", "N", "N", "Ti", "Ti", "Ti", "Ti", "Ti", "Ti", "Ti", "Ti", "Ti", "Ti", "Ti", "Al", "Al", "Al", "Al", "Al", "Al", "Al", "Al", "Al", "Al", "Al", "Ti", "Ti", "Ti", "Ti", "Ti", "Ti", "Ti", "Ti", "Ti", "Ti", "Ti", "Al", "Al", "Al", "Al", "Al", "Al", "Al", "Al", "Al", "Al", "Al", "Ti", "Ti", "Ti", "Ti", "Ti", "Ti", "Ti", "Ti", "Ti", "Ti", "Ti", "Al", "Al", "Al", "Al", "Al", "Al", "Al", "Al", "Al", "Al", "Al", "Ti", "Ti", "Ti", "Ti", "Ti", "Ti", "Ti", "Ti", "Ti", "Ti", "Ti", "Al", "Al", "Al", "Al", "Al", "Al", "Al", "Al", "Al", "Al", "Al"], "positions_angstrom": [[2.899, 16.752, 5.724], [5.802, 21.779, 5.724], [5.802, 1.67, 5.724], [2.899, 6.698, 5.724], [5.802, 11.725, 5.724], [4.351, 19.267, 5.719], [7.253, 24.294, 5.719], [1.448, 4.186, 5.719], [4.351, 9.213, 5.719], [7.253, 14.24, 5.719], [7.252, 19.267, 5.721], [4.349, 24.294, 5.721], [4.349, 4.186, 5.721], [1.447, 9.213, 5.721], [4.349, 14.24, 5.721], [5.802, 16.753, 5.5], [2.9, 21.78, 5.5], [2.9, 1.672, 5.5], [5.802, 6.699, 5.5], [2.9, 11.726, 5.5], [2.901, 18.432, 6.836], [5.803, 23.459, 6.836], [5.803, 3.35, 6.836], [2.901, 8.377, 6.836], [5.803, 13.405, 6.836], [5.804, 15.086, 8.025], [2.902, 20.113, 8.025], [2.902, 0.004, 8.025], [5.804, 5.032, 8.025], [2.902, 10.059, 8.025], [7.251, 17.591, 8.024], [4.348, 22.618, 8.024], [4.348, 2.51, 8.024], [1.446, 7.537, 8.024], [4.348, 12.564, 8.024], [4.358, 17.591, 8.024], [7.26, 22.618, 8.024], [1.455, 2.509, 8.024], [4.358, 7.536, 8.024], [1.455, 12.564, 8.024], [2.901, 15.08, 7.974], [5.804, 20.108, 7.974], [8.706, 25.135, 7.974], [2.901, 5.026, 7.974], [5.804, 10.053, 7.974], [5.805, 16.757, 9.207], [2.902, 21.785, 9.207], [2.902, 1.676, 9.207], [5.805, 6.703, 9.207], [2.902, 11.73, 9.207], [5.83, 18.363, 10.403], [2.938, 23.418, 10.493], [2.863, 3.375, 10.387], [5.699, 8.421, 10.378], [2.9, 13.395, 10.385], [4.368, 15.89, 10.415], [7.294, 20.844, 10.326], [1.477, 0.807, 10.399], [4.168, 5.979, 10.273], [1.441, 10.904, 10.432], [7.265, 15.891, 10.369], [4.39, 20.873, 10.348], [4.397, 0.827, 10.446], [1.257, 5.862, 10.519], [4.346, 10.929, 10.345], [2.927, 18.381, 10.398], [5.862, 23.453, 10.412], [5.805, 3.343, 10.363], [2.81, 8.423, 10.39], [5.784, 13.406, 10.386], [2.881, 15.033, 11.576], [5.866, 19.989, 11.561], [8.825, 25.143, 11.71], [2.81, 5.128, 11.586], [5.702, 10.118, 11.578], [2.859, 16.644, 12.793], [5.978, 21.712, 12.579], [6.016, 1.814, 12.838], [2.793, 6.834, 12.825], [5.636, 11.787, 12.792], [4.416, 19.12, 12.736], [7.439, 24.377, 13.002], [1.625, 4.222, 12.964], [4.131, 9.373, 12.691], [7.175, 14.209, 12.714], [7.322, 19.2, 12.829], [4.562, 24.331, 12.922], [4.488, 4.403, 12.494], [1.217, 9.325, 12.851], [4.27, 14.238, 12.844], [5.819, 16.675, 12.788], [3.02, 21.637, 12.736], [3.029, 1.725, 12.689], [5.634, 6.899, 12.739], [2.791, 11.793, 12.785], [2.946, 18.21, 14.006], [5.96, 23.034, 13.988], [5.544, 3.717, 13.932], [2.681, 8.57, 14.009], [5.72, 13.397, 14.037], [10.326, 17.426, 15.157], [11.762, 15.072, 15.191], [8.952, 19.758, 15.262], [11.993, 24.204, 15.527], [13.318, 22.036, 15.106], [10.752, 26.362, 15.163], [9.52, 28.49, 15.487], [12.967, 33.094, 15.145], [14.206, 30.698, 15.102], [11.584, 35.442, 15.168], [10.205, 37.84, 15.177], [8.77, 15.03, 15.187], [13.048, 37.794, 15.244], [13.205, 17.39, 15.228], [10.464, 21.958, 15.11], [11.82, 19.702, 15.198], [9.131, 24.163, 15.357], [13.639, 26.271, 15.253], [11.242, 30.753, 15.279], [12.419, 28.514, 14.987], [9.971, 33.05, 15.243], [14.412, 35.425, 15.18], [13.199, 15.671, 17.543], [11.632, 38.503, 17.541], [11.841, 17.954, 17.534], [9.161, 22.476, 17.52], [10.495, 20.231, 17.568], [13.62, 24.762, 17.689], [12.312, 27.042, 17.509], [9.736, 31.571, 17.537], [11.051, 29.295, 17.635], [14.282, 33.887, 17.544], [12.974, 36.198, 17.524], [10.274, 15.668, 17.524], [14.521, 38.504, 17.563], [8.925, 17.966, 17.558], [12.047, 22.49, 17.61], [13.377, 20.236, 17.562], [10.692, 24.78, 17.689], [9.407, 27.003, 17.662], [12.653, 31.59, 17.53], [13.918, 29.307, 17.611], [11.365, 33.877, 17.556], [10.051, 36.19, 17.521], [8.803, 16.285, 19.899], [13.025, 39.136, 19.899], [13.289, 18.57, 19.899], [10.65, 23.14, 19.899], [11.97, 20.855, 19.899], [9.331, 25.425, 19.899], [13.816, 27.71, 19.899], [11.178, 32.28, 19.899], [12.497, 29.995, 19.899], [9.859, 34.565, 19.899], [14.344, 36.85, 19.899], [11.706, 16.285, 19.899], [15.927, 39.136, 19.899], [10.386, 18.57, 19.899], [13.553, 23.14, 19.899], [9.067, 20.855, 19.899], [12.233, 25.425, 19.899], [10.914, 27.71, 19.899], [14.08, 32.28, 19.899], [9.595, 29.995, 19.899], [12.761, 34.565, 19.899], [11.442, 36.85, 19.899], [10.255, 17.024, 22.207], [11.574, 14.739, 22.207], [8.936, 19.309, 22.207], [12.102, 23.879, 22.207], [13.421, 21.594, 22.207], [10.782, 26.164, 22.207], [9.463, 28.45, 22.207], [12.63, 33.02, 22.207], [13.949, 30.735, 22.207], [11.31, 35.305, 22.207], [15.796, 37.59, 22.207], [8.672, 14.739, 22.207], [12.893, 37.59, 22.207], [13.157, 17.024, 22.207], [10.519, 21.594, 22.207], [11.838, 19.309, 22.207], [9.199, 23.879, 22.207], [13.685, 26.164, 22.207], [11.046, 30.735, 22.207], [12.366, 28.45, 22.207], [9.727, 33.02, 22.207], [14.213, 35.305, 22.207]]}, "notes_on_the_results": {"warnings": ["The ceramic's top, from which the height is taken, is at its highest N, and 0.38 Å above the bare face's. Of the atoms in its outer 1 Å, 5 of 5 N have risen by 0.27 to 0.38 Å, 2 of 15 Ti have risen by 0.12 to 0.16 Å and 5 of 15 Ti have sunk by 0.10 to 0.35 Å. The rest have kept their heights within 0.1 Å."]}, "run_times": ["search of a film's placings with PET-MAD (188 atoms): 183 s on 16 vCPUs (AMD EPYC).", "r²SCAN+rVV10 relaxation of a slab, 5 runs (88 to 188 atoms): 75 to 853 s each on 16 vCPUs (AMD EPYC)."]}